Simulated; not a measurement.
{"series": "A free film of a compound in the phase rutile (P4₂/mnm) with (110) faces, 6 layers of cations thick, in a 2×1 cell, at its crystal's own lattice, bare, doped with 1 × (1 Si for the host's cation) in the cell", "what_changes": "the compound", "about": "These values are gathered from the members' own records, and the series may have further members that aren't given here. A pair of members is compared in the methods that have both. The methods disagree on it if two put it in opposite orders, each by more than any stated margin, and it's otherwise too close to tell if one is within that margin. Signs are counted likewise. A percentage is null where the mean size is within the margin. Agreement between methods doesn't show that they're right.", "quantities": [{"quantity": "the segregation energy from the middle to the top layer, in eV for each atom of the first-named dopant", "methods_and_checks": ["Single points, in VASP unless another code is named, on r²SCAN+rVV10 structures that the learned potential PET-MAD searched, at 0 K with static nuclei. One-shot HSE06 is HSE06's energy and levels on r²SCAN+rVV10's orbitals, without self-consistency. Each member is in the lowest form that was found to keep its phase and its dopants' depth, and their sites in those needn't be alike. r²SCAN+rVV10's segregation energies, against 4 estimated from annealed surfaces (Y in ZrO2 and Al2O3, Ca in MgO and Mg in Al2O3): 143% off on average (our mark is 50%), and 3 are too large in size; 4 of 4 have the right sign. This missed our marks. Their trends across dopants, and the solution energies, are unchecked. A search with twice the effort, from another seed, found a lower form, by over 0.05 eV a cell, in 3 of 35 of the dopants' depths that keep their phase. The largest gain was 1.05 eV a cell, or 70% of their mean solution energy."], "members": [{"member": "TiO2", "r²SCAN+rVV10": -0.117, "r²SCAN": -0.124, "PBEsol": -0.042, "LDA": -0.038, "one-shot HSE06": -0.139}, {"member": "GeO2", "r²SCAN+rVV10": 0.117, "r²SCAN": 0.124, "PBEsol": 0.208, "LDA": 0.192, "one-shot HSE06": 0.154}], "agreement": {"margin": 0.03, "all methods": {"on_each_member's_sign": {"agree": 2, "disagree": 0}, "on_each_pair's_order": {"agree": 1, "disagree": 0}}, "r²SCAN against r²SCAN+rVV10": {"on_each_member's_sign": {"agree": 2, "disagree": 0}, "on_each_pair's_order": {"agree": 1, "disagree": 0}, "mean_difference": 0.0, "mean_absolute_difference_as_percent_of_the_mean_size": 6.0, "mean_absolute_difference_in_changes_between_members_as_percent_of_their_mean_size": 6.0}, "PBEsol against r²SCAN+rVV10": {"on_each_member's_sign": {"agree": 2, "disagree": 0}, "on_each_pair's_order": {"agree": 1, "disagree": 0}, "mean_difference": 0.083, "mean_absolute_difference_as_percent_of_the_mean_size": 70.9, "mean_absolute_difference_in_changes_between_members_as_percent_of_their_mean_size": 6.8}, "LDA against r²SCAN+rVV10": {"on_each_member's_sign": {"agree": 2, "disagree": 0}, "on_each_pair's_order": {"agree": 1, "disagree": 0}, "mean_difference": 0.077, "mean_absolute_difference_as_percent_of_the_mean_size": 65.8, "mean_absolute_difference_in_changes_between_members_as_percent_of_their_mean_size": 1.7}, "one-shot HSE06 against r²SCAN+rVV10": {"on_each_member's_sign": {"agree": 2, "disagree": 0}, "on_each_pair's_order": {"agree": 1, "disagree": 0}, "mean_difference": 0.0075, "mean_absolute_difference_as_percent_of_the_mean_size": 25.2, "mean_absolute_difference_in_changes_between_members_as_percent_of_their_mean_size": 25.2}}}, {"quantity": "the segregation energy from the middle to the second layer, in eV for each atom of the first-named dopant", "methods_and_checks": ["Single points, in VASP unless another code is named, on r²SCAN+rVV10 structures that the learned potential PET-MAD searched, at 0 K with static nuclei. One-shot HSE06 is HSE06's energy and levels on r²SCAN+rVV10's orbitals, without self-consistency. Each member is in the lowest form that was found to keep its phase and its dopants' depth, and their sites in those needn't be alike. r²SCAN+rVV10's segregation energies, against 4 estimated from annealed surfaces (Y in ZrO2 and Al2O3, Ca in MgO and Mg in Al2O3): 143% off on average (our mark is 50%), and 3 are too large in size; 4 of 4 have the right sign. This missed our marks. Their trends across dopants, and the solution energies, are unchecked. A search with twice the effort, from another seed, found a lower form, by over 0.05 eV a cell, in 3 of 35 of the dopants' depths that keep their phase. The largest gain was 1.05 eV a cell, or 70% of their mean solution energy."], "members": [{"member": "TiO2", "r²SCAN+rVV10": -0.072, "r²SCAN": -0.064, "PBEsol": -0.059, "LDA": -0.077, "one-shot HSE06": -0.061}, {"member": "GeO2", "r²SCAN+rVV10": -0.054, "r²SCAN": -0.057, "PBEsol": -0.055, "LDA": -0.04, "one-shot HSE06": -0.045}], "agreement": {"margin": 0.03, "all methods": {"on_each_member's_sign": {"agree": 2, "disagree": 0}, "on_each_pair's_order": {"agree": 0, "disagree": 0, "too_close_to_tell": 1}}, "r²SCAN against r²SCAN+rVV10": {"on_each_member's_sign": {"agree": 2, "disagree": 0}, "on_each_pair's_order": {"agree": 0, "disagree": 0, "too_close_to_tell": 1}, "mean_difference": 0.0025, "mean_absolute_difference_as_percent_of_the_mean_size": 8.7, "mean_absolute_difference_in_changes_between_members_as_percent_of_their_mean_size": null}, "PBEsol against r²SCAN+rVV10": {"on_each_member's_sign": {"agree": 2, "disagree": 0}, "on_each_pair's_order": {"agree": 0, "disagree": 0, "too_close_to_tell": 1}, "mean_difference": 0.006, "mean_absolute_difference_as_percent_of_the_mean_size": 11.1, "mean_absolute_difference_in_changes_between_members_as_percent_of_their_mean_size": null}, "LDA against r²SCAN+rVV10": {"on_each_member's_sign": {"agree": 2, "disagree": 0}, "on_each_pair's_order": {"agree": 0, "disagree": 0, "too_close_to_tell": 1}, "mean_difference": 0.0045, "mean_absolute_difference_as_percent_of_the_mean_size": 15.1, "mean_absolute_difference_in_changes_between_members_as_percent_of_their_mean_size": null}, "one-shot HSE06 against r²SCAN+rVV10": {"on_each_member's_sign": {"agree": 2, "disagree": 0}, "on_each_pair's_order": {"agree": 0, "disagree": 0, "too_close_to_tell": 1}, "mean_difference": 0.01, "mean_absolute_difference_as_percent_of_the_mean_size": 15.9, "mean_absolute_difference_in_changes_between_members_as_percent_of_their_mean_size": null}}}, {"quantity": "the segregation energy from the second to the top layer, in eV for each atom of the first-named dopant", "methods_and_checks": ["Single points, in VASP unless another code is named, on r²SCAN+rVV10 structures that the learned potential PET-MAD searched, at 0 K with static nuclei. One-shot HSE06 is HSE06's energy and levels on r²SCAN+rVV10's orbitals, without self-consistency. Each member is in the lowest form that was found to keep its phase and its dopants' depth, and their sites in those needn't be alike. r²SCAN+rVV10's segregation energies, against 4 estimated from annealed surfaces (Y in ZrO2 and Al2O3, Ca in MgO and Mg in Al2O3): 143% off on average (our mark is 50%), and 3 are too large in size; 4 of 4 have the right sign. This missed our marks. Their trends across dopants, and the solution energies, are unchecked. A search with twice the effort, from another seed, found a lower form, by over 0.05 eV a cell, in 3 of 35 of the dopants' depths that keep their phase. The largest gain was 1.05 eV a cell, or 70% of their mean solution energy."], "members": [{"member": "TiO2", "r²SCAN+rVV10": -0.045, "r²SCAN": -0.06, "PBEsol": 0.017, "LDA": 0.039, "one-shot HSE06": -0.079}, {"member": "GeO2", "r²SCAN+rVV10": 0.171, "r²SCAN": 0.182, "PBEsol": 0.262, "LDA": 0.232, "one-shot HSE06": 0.199}], "agreement": {"margin": 0.03, "all methods": {"on_each_member's_sign": {"agree": 1, "disagree": 1}, "on_each_pair's_order": {"agree": 1, "disagree": 0}}, "r²SCAN against r²SCAN+rVV10": {"on_each_member's_sign": {"agree": 2, "disagree": 0}, "on_each_pair's_order": {"agree": 1, "disagree": 0}, "mean_difference": -0.002, "mean_absolute_difference_as_percent_of_the_mean_size": 12.0, "mean_absolute_difference_in_changes_between_members_as_percent_of_their_mean_size": 12.0}, "PBEsol against r²SCAN+rVV10": {"on_each_member's_sign": {"agree": 1, "disagree": 0, "too_close_to_tell": 1}, "on_each_pair's_order": {"agree": 1, "disagree": 0}, "mean_difference": 0.0765, "mean_absolute_difference_as_percent_of_the_mean_size": 70.8, "mean_absolute_difference_in_changes_between_members_as_percent_of_their_mean_size": 13.4}, "LDA against r²SCAN+rVV10": {"on_each_member's_sign": {"agree": 1, "disagree": 1}, "on_each_pair's_order": {"agree": 1, "disagree": 0}, "mean_difference": 0.0725, "mean_absolute_difference_as_percent_of_the_mean_size": 67.1, "mean_absolute_difference_in_changes_between_members_as_percent_of_their_mean_size": 10.6}, "one-shot HSE06 against r²SCAN+rVV10": {"on_each_member's_sign": {"agree": 2, "disagree": 0}, "on_each_pair's_order": {"agree": 1, "disagree": 0}, "mean_difference": -0.003, "mean_absolute_difference_as_percent_of_the_mean_size": 28.7, "mean_absolute_difference_in_changes_between_members_as_percent_of_their_mean_size": 28.7}}}, {"quantity": "the solution energy in the middle, against the dopants' and the host's own compounds, in eV for each atom of the first-named dopant", "methods_and_checks": ["Single points, in VASP unless another code is named, on r²SCAN+rVV10 structures that the learned potential PET-MAD searched, at 0 K with static nuclei. One-shot HSE06 is HSE06's energy and levels on r²SCAN+rVV10's orbitals, without self-consistency. Each member is in the lowest form that was found to keep its phase and its dopants' depth, and their sites in those needn't be alike. r²SCAN+rVV10's segregation energies, against 4 estimated from annealed surfaces (Y in ZrO2 and Al2O3, Ca in MgO and Mg in Al2O3): 143% off on average (our mark is 50%), and 3 are too large in size; 4 of 4 have the right sign. This missed our marks. Their trends across dopants, and the solution energies, are unchecked. A search with twice the effort, from another seed, found a lower form, by over 0.05 eV a cell, in 3 of 35 of the dopants' depths that keep their phase. The largest gain was 1.05 eV a cell, or 70% of their mean solution energy."], "members": [{"member": "TiO2", "r²SCAN+rVV10": 1.059, "r²SCAN": 1.201, "PBEsol": 0.893, "LDA": 0.804, "one-shot HSE06": 1.412}, {"member": "GeO2", "r²SCAN+rVV10": 0.538, "r²SCAN": 0.69, "PBEsol": 0.392, "LDA": 0.26, "one-shot HSE06": 0.84}], "agreement": {"margin": 0.03, "all methods": {"on_each_member's_sign": {"agree": 2, "disagree": 0}, "on_each_pair's_order": {"agree": 1, "disagree": 0}}, "r²SCAN against r²SCAN+rVV10": {"on_each_member's_sign": {"agree": 2, "disagree": 0}, "on_each_pair's_order": {"agree": 1, "disagree": 0}, "mean_difference": 0.147, "mean_absolute_difference_as_percent_of_the_mean_size": 18.4, "mean_absolute_difference_in_changes_between_members_as_percent_of_their_mean_size": 1.9}, "PBEsol against r²SCAN+rVV10": {"on_each_member's_sign": {"agree": 2, "disagree": 0}, "on_each_pair's_order": {"agree": 1, "disagree": 0}, "mean_difference": -0.156, "mean_absolute_difference_as_percent_of_the_mean_size": 19.5, "mean_absolute_difference_in_changes_between_members_as_percent_of_their_mean_size": 3.8}, "LDA against r²SCAN+rVV10": {"on_each_member's_sign": {"agree": 2, "disagree": 0}, "on_each_pair's_order": {"agree": 1, "disagree": 0}, "mean_difference": -0.266, "mean_absolute_difference_as_percent_of_the_mean_size": 33.4, "mean_absolute_difference_in_changes_between_members_as_percent_of_their_mean_size": 4.4}, "one-shot HSE06 against r²SCAN+rVV10": {"on_each_member's_sign": {"agree": 2, "disagree": 0}, "on_each_pair's_order": {"agree": 1, "disagree": 0}, "mean_difference": 0.327, "mean_absolute_difference_as_percent_of_the_mean_size": 41.0, "mean_absolute_difference_in_changes_between_members_as_percent_of_their_mean_size": 9.8}}}, {"quantity": "the solution energy in the top layer, against the dopants' and the host's own compounds, in eV for each atom of the first-named dopant", "methods_and_checks": ["Single points, in VASP unless another code is named, on r²SCAN+rVV10 structures that the learned potential PET-MAD searched, at 0 K with static nuclei. One-shot HSE06 is HSE06's energy and levels on r²SCAN+rVV10's orbitals, without self-consistency. Each member is in the lowest form that was found to keep its phase and its dopants' depth, and their sites in those needn't be alike. r²SCAN+rVV10's segregation energies, against 4 estimated from annealed surfaces (Y in ZrO2 and Al2O3, Ca in MgO and Mg in Al2O3): 143% off on average (our mark is 50%), and 3 are too large in size; 4 of 4 have the right sign. This missed our marks. Their trends across dopants, and the solution energies, are unchecked. A search with twice the effort, from another seed, found a lower form, by over 0.05 eV a cell, in 3 of 35 of the dopants' depths that keep their phase. The largest gain was 1.05 eV a cell, or 70% of their mean solution energy."], "members": [{"member": "TiO2", "r²SCAN+rVV10": 0.942, "r²SCAN": 1.077, "PBEsol": 0.851, "LDA": 0.766, "one-shot HSE06": 1.273}, {"member": "GeO2", "r²SCAN+rVV10": 0.655, "r²SCAN": 0.814, "PBEsol": 0.6, "LDA": 0.452, "one-shot HSE06": 0.994}], "agreement": {"margin": 0.03, "all methods": {"on_each_member's_sign": {"agree": 2, "disagree": 0}, "on_each_pair's_order": {"agree": 1, "disagree": 0}}, "r²SCAN against r²SCAN+rVV10": {"on_each_member's_sign": {"agree": 2, "disagree": 0}, "on_each_pair's_order": {"agree": 1, "disagree": 0}, "mean_difference": 0.147, "mean_absolute_difference_as_percent_of_the_mean_size": 18.4, "mean_absolute_difference_in_changes_between_members_as_percent_of_their_mean_size": 8.4}, "PBEsol against r²SCAN+rVV10": {"on_each_member's_sign": {"agree": 2, "disagree": 0}, "on_each_pair's_order": {"agree": 1, "disagree": 0}, "mean_difference": -0.073, "mean_absolute_difference_as_percent_of_the_mean_size": 9.1, "mean_absolute_difference_in_changes_between_members_as_percent_of_their_mean_size": 12.5}, "LDA against r²SCAN+rVV10": {"on_each_member's_sign": {"agree": 2, "disagree": 0}, "on_each_pair's_order": {"agree": 1, "disagree": 0}, "mean_difference": -0.189, "mean_absolute_difference_as_percent_of_the_mean_size": 23.7, "mean_absolute_difference_in_changes_between_members_as_percent_of_their_mean_size": 9.4}, "one-shot HSE06 against r²SCAN+rVV10": {"on_each_member's_sign": {"agree": 2, "disagree": 0}, "on_each_pair's_order": {"agree": 1, "disagree": 0}, "mean_difference": 0.335, "mean_absolute_difference_as_percent_of_the_mean_size": 42.0, "mean_absolute_difference_in_changes_between_members_as_percent_of_their_mean_size": 2.8}}}, {"quantity": "the change in the top's vacuum level over the bottom's, with the dopants in the top layer, in eV", "methods_and_checks": ["Single points, in VASP unless another code is named, on r²SCAN+rVV10 structures that the learned potential PET-MAD searched, at 0 K with static nuclei. One-shot HSE06 is HSE06's energy and levels on r²SCAN+rVV10's orbitals, without self-consistency. Each member is in the lowest form that was found to keep its phase and its dopants' depth, and their sites in those needn't be alike. It hasn't been checked against measurements. A search with twice the effort, from another seed, found a lower form, by over 0.05 eV a cell, in 3 of 35 of the dopants' depths that keep their phase. The largest gain was 1.05 eV a cell, or 70% of their mean solution energy. A doped film often has several nearly tied forms, and which is lowest can change the vacuum's step by 1 eV, or as much as its whole size."], "members": [{"member": "TiO2", "r²SCAN+rVV10": 0.1, "r²SCAN": 0.1, "PBEsol": 0.1, "LDA": 0.09}, {"member": "GeO2", "r²SCAN+rVV10": 0.12, "r²SCAN": 0.12, "PBEsol": 0.13, "LDA": 0.12}], "agreement": {"margin": 0.05, "all methods": {"on_each_member's_sign": {"agree": 2, "disagree": 0}, "on_each_pair's_order": {"agree": 0, "disagree": 0, "too_close_to_tell": 1}}, "r²SCAN against r²SCAN+rVV10": {"on_each_member's_sign": {"agree": 2, "disagree": 0}, "on_each_pair's_order": {"agree": 0, "disagree": 0, "too_close_to_tell": 1}, "mean_difference": 0.0, "mean_absolute_difference_as_percent_of_the_mean_size": 0.0, "mean_absolute_difference_in_changes_between_members_as_percent_of_their_mean_size": null}, "PBEsol against r²SCAN+rVV10": {"on_each_member's_sign": {"agree": 2, "disagree": 0}, "on_each_pair's_order": {"agree": 0, "disagree": 0, "too_close_to_tell": 1}, "mean_difference": 0.005, "mean_absolute_difference_as_percent_of_the_mean_size": 4.5, "mean_absolute_difference_in_changes_between_members_as_percent_of_their_mean_size": null}, "LDA against r²SCAN+rVV10": {"on_each_member's_sign": {"agree": 2, "disagree": 0}, "on_each_pair's_order": {"agree": 0, "disagree": 0, "too_close_to_tell": 1}, "mean_difference": -0.005, "mean_absolute_difference_as_percent_of_the_mean_size": 4.5, "mean_absolute_difference_in_changes_between_members_as_percent_of_their_mean_size": null}}}]}